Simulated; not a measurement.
{"guest": "Hf", "face": "RuAl(110)", "about": "Hf in place of Al, from the face inwards. That bears on whether it gathers at the face of a growing film of RuAl, or is buried in it. The face was cut from the crystal with a = 2.99 Å, with Al and Ru outermost. In r²SCAN+rVV10 a thinner clean slab has a lower magnetic state, which isn't used.", "method": "Plane-wave PAW DFT in VASP 6.6.1, with its usual datasets at 450 eV. rev-vdW-DF2 made the structures, from the proposals of the learned potential PET-MAD. RPBE, BEEF-vdW and r²SCAN+rVV10 are single points on those, with all lengths scaled to each one's own lattice. The face is an ideal one, in a small cell with no other defect, and energies are electronic unless they say otherwise. The slab is Al36Ru36, 10.6 Å thick with its lowest 24 atoms held, in a cell of 0.76 nm² by 24.1 Å. Its k-mesh is 3×3 for structures and 4×4 shifted for energies, which are extrapolated from a Gaussian smearing of 0.2 eV, and have a dipole correction. The slab's runs have no spin, and each state was tested for a magnet from one start in rev-vdW-DF2. Against rev-vdW-DF2's, lengths are +1.0% in RPBE, +0.6% in BEEF-vdW, -0.4% in r²SCAN+rVV10. The guest is counted from solid Hf, and the atom that it replaces from solid Al, which needn't be in equilibrium with this compound.", "search": "One Al atom was replaced in each of 3 of its planes. At each site, PET-MAD relaxed 32 starts up to 1.5 Å off the site, and DFT the lowest one or two that stayed within 2.4 Å of it and left the other atoms on theirs. Any structure in which whole planes of the film had slid was set aside, even if lower, since these values are for the unfaulted film. The guest may be lower between the atoms, on top of the face, or where a neighbour has filled the site, none of which is sought here, and nor is any barrier.", "known_errors": ["Our check against measurements, mostly quoted ones, had only lone atoms in pure metals, with no halogen and only two on a lattice site. It added the interstitials' zero-point energies. For the deepest H's energy against the enthalpy of solution in the bulk, in 14 cases (H), rev-vdW-DF2 was off by a mean 0.11 eV (24% of their mean size), and by 21% in the changes between them, which met our mark. The first figure is 42% in RPBE, 52% in BEEF-vdW and 23% in r²SCAN+rVV10. For the face's state against the deepest, beside the enthalpy of segregation, in 15 cases (C, S, Si and H), rev-vdW-DF2 was off by a mean 0.29 eV (23% of their mean size), and by 56% in the changes between them, which missed our mark. The first figure is 25% in RPBE, 25% in BEEF-vdW and 30% in r²SCAN+rVV10. Those on a lattice site were off by 0.70 eV (50%) and 0.75 eV (79%), against measurements that we had marked beforehand as weak.", "In random samples, the differences between a case's states and tops moved by a mean 0.01 eV (1% of their mean size) and at most 0.10 eV, in 174 cases, with two more k-points each way in rev-vdW-DF2. Lone atoms' formation energies then moved by a mean 0.01 eV (1% of their mean size) and at most 0.14 eV, in 171 cases. The Bader charges' grid wasn't tested.", "Our DFT code, a second code with its own datasets, differed on the energies between states and tops by a mean 0.02 eV (1% of their mean size) and at most 0.14 eV, in 122 cases, and in r²SCAN+rVV10 by a mean 0.02 eV (1% of their mean size) and at most 0.15 eV, in 122 cases. It didn't repeat the formation energies.", "On lattice sites, a larger slab moved those differences in rev-vdW-DF2 by a mean 0.11 eV (13% of their mean size) and at most 0.53 eV, in 18 cases, and the formation energies by a mean 0.09 eV (5% of their mean size) and at most 0.59 eV, in 20 cases.", "Between the atoms, a larger slab moved those differences in rev-vdW-DF2 by a mean 0.08 eV (4% of their mean size) and at most 0.37 eV, in 9 cases, and the formation energies by a mean 0.05 eV (4% of their mean size) and at most 0.20 eV, in 9 cases.", "With three times the starts, on the same potential, 1 of 119 states and 1 of 15 tops were new or over 0.05 eV lower."], "sites": [{"site_under_the_outermost_atoms_Å": 0.0, "the_guest_lies": "in the site", "formation_energy_eV": {"rev-vdW-DF2": -0.55, "RPBE": -0.48, "BEEF-vdW": -0.46, "r²SCAN+rVV10": -0.53, "range": "0.09 eV, 18% of their mean size", "signs": "agree"}, "energy_over_that_at_4.2_Å_eV": {"rev-vdW-DF2": -0.13, "RPBE": -0.14, "BEEF-vdW": -0.12, "r²SCAN+rVV10": -0.13, "range": "0.02 eV, 15% of their mean size", "signs": "agree"}, "in_rev-vdW-DF2": {"move_off_the_site_Å": 0.14, "height_over_the_clean_face's_outermost_atoms_Å": 0.14, "nearest_neighbours_Å": {"Ru": [2.65, 2.65, 2.67, 2.67, 2.69, 2.69], "Al": [3.03, 3.03, 3.08, 3.08]}, "bader_charge_e": 1.26, "largest_move_of_a_film_atom_Å": 0.08, "it_and_its_neighbours_Å": "Hf 0.00 0.00 0.14; Ru 1.48 2.19 -0.01; Ru -1.48 -2.19 -0.01; Ru 2.55 -0.76 -0.01; Ru -2.55 0.76 -0.01; Ru -0.50 1.42 -2.08; Ru 0.50 -1.42 -2.08; Al -1.02 2.86 0.05; Al 1.02 -2.86 0.05; Al 1.99 0.70 -2.10; Al -1.99 -0.70 -2.10"}}, {"site_under_the_outermost_atoms_Å": 2.1, "the_guest_lies": "in the site", "formation_energy_eV": {"rev-vdW-DF2": -0.5, "RPBE": -0.42, "BEEF-vdW": -0.42, "r²SCAN+rVV10": -0.5, "range": "0.08 eV, 17% of their mean size", "signs": "agree"}, "energy_over_that_at_4.2_Å_eV": {"rev-vdW-DF2": -0.08, "RPBE": -0.08, "BEEF-vdW": -0.09, "r²SCAN+rVV10": -0.09, "range": "0.01 eV, of values near zero", "signs": "agree"}, "in_rev-vdW-DF2": {"move_off_the_site_Å": 0.07, "height_over_the_clean_face's_outermost_atoms_Å": -2.05, "nearest_neighbours_Å": {"Ru": [2.65, 2.65, 2.66, 2.66, 2.67, 2.67, 2.69, 2.69], "Al": [2.98, 2.98, 2.98, 2.98, 3.02, 3.02]}, "bader_charge_e": 1.42, "largest_move_of_a_film_atom_Å": 0.15, "it_and_its_neighbours_Å": "Hf 0.00 0.00 -2.05; Ru 1.53 2.17 -2.08; Ru -1.53 -2.17 -2.08; Ru -2.56 0.72 -2.09; Ru 2.56 -0.72 -2.09; Ru 0.52 -1.48 0.11; Ru -0.52 1.48 0.11; Ru 0.51 -1.44 -4.27; Ru -0.51 1.44 -4.27; Al -1.00 2.81 -2.10; Al 1.00 -2.81 -2.10; Al 1.98 0.69 0.07; Al -1.98 -0.69 0.07; Al -1.99 -0.71 -4.21; Al 1.99 0.71 -4.21"}}, {"site_under_the_outermost_atoms_Å": 4.2, "the_guest_lies": "in the site", "formation_energy_eV": {"rev-vdW-DF2": -0.42, "RPBE": -0.34, "BEEF-vdW": -0.33, "r²SCAN+rVV10": -0.4, "range": "0.09 eV, 24% of their mean size", "signs": "agree"}, "in_rev-vdW-DF2": {"move_off_the_site_Å": 0.02, "height_over_the_clean_face's_outermost_atoms_Å": -4.19, "nearest_neighbours_Å": {"Ru": [2.65, 2.65, 2.66, 2.66, 2.67, 2.67, 2.67, 2.67], "Al": [2.99, 2.99, 3.0, 3.0, 3.01, 3.01]}, "bader_charge_e": 1.41, "largest_move_of_a_film_atom_Å": 0.11, "it_and_its_neighbours_Å": "Hf 0.00 0.00 -4.19; Ru -1.52 -2.18 -4.20; Ru 1.52 2.18 -4.20; Ru -2.56 0.73 -4.20; Ru 2.56 -0.73 -4.20; Ru 0.51 -1.45 -2.02; Ru -0.51 1.45 -2.02; Ru -0.52 1.45 -6.37; Ru 0.51 -1.45 -6.37; Al -2.00 -0.70 -2.08; Al 2.00 0.71 -2.08; Al -1.01 2.83 -4.18; Al 1.01 -2.83 -4.18; Al 1.99 0.71 -6.33; Al -2.00 -0.71 -6.33"}}], "run_times": ["rev-vdW-DF2 single points on a crystal at several volumes in VASP, 3 runs (1 to 2 atoms): 280 to 379 s each on 16 vCPUs (AMD EPYC, Intel Xeon).", "RPBE single points on a crystal at several volumes in VASP, 3 runs (1 to 2 atoms): 19 to 37 s each on 16 vCPUs (AMD EPYC).", "BEEF-vdW single points on a crystal at several volumes in VASP, 3 runs (1 to 2 atoms): 347 to 448 s each on 16 vCPUs (AMD EPYC).", "r²SCAN+rVV10 single points on a crystal at several volumes in VASP, 3 runs (1 to 2 atoms): 96 to 334 s each on 16 vCPUs (AMD EPYC, Intel Xeon).", "a search with the learned potential PET-MAD, 4 runs (72 atoms): 40 to 56 s each on 16 vCPUs (AMD EPYC, Intel Xeon).", "rev-vdW-DF2 relaxation of a slab in VASP, with the learned potential PET-MAD choosing the steps, 5 runs (72 atoms): 670 to 1,134 s each on 16 vCPUs (AMD EPYC, Intel Xeon).", "rev-vdW-DF2 single point on a slab in VASP, with Bader's charges by critic2, 8 runs (72 atoms): 647 to 1,568 s each on 16 vCPUs (AMD EPYC, Intel Xeon).", "RPBE, BEEF-vdW and r²SCAN+rVV10 single points on a slab in VASP, 4 runs (72 atoms): 2,503 to 5,412 s each on 16 vCPUs (AMD EPYC, Intel Xeon).", "rev-vdW-DF2 test for spin in VASP, 4 runs (72 atoms): 2,730 to 7,736 s each on 16 vCPUs (AMD EPYC, Intel Xeon)."]}